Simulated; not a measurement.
{"formula": "BiCuPtS3", "space_group": "P2_12_12_1", "property": "point defect", "of": {"defect": "N on S's site", "site": ["S", "4a", 0.2392, 0.1266, 0.9109]}, "method": {"name": "r²SCAN supercell at one k-point, searched from several starting structures in PBEsol, corrected for its size, and set against HSE06's band edges", "program": "VASP 6.6.1, with our DFT code for the band edges and the permittivity, and pydefect 0.10.1 for the correction", "known_error": "Twenty-four acceptors' levels were 0.26 eV from measured ones on average, and mostly too deep; formation energies were 0.5 eV off for Schottky and Frenkel pairs, nearly all in halides, and a like calculation of neutral oxygen vacancies was 0.8 eV off."}, "notes": ["Charges from +1 to −1 were calculated, in a supercell of 96 atoms whose images lie 12.6 Å apart. There, at one mean-value k-point, away from Γ, VASP relaxed twelve defect structures with PBEsol, and then, with r²SCAN, the best at each charge that the defect held. A relaxation stops, often at its first step in the second functional, once it is predicted to gain under 4 meV more in the first or 8 meV in the second, and that gain is counted. One that runs out of steps may have up to 50 meV left. The size correction (after Kumagai and Oba) uses a static permittivity of 26 to 30 by axis. Of three sites it is on the one that is lowest at a charge of −1, by 0.04 and 0.17 eV in PBEsol. Its other charges were started only there, and on another site its levels may differ.", "This method can miss carriers that trap themselves on low-spin Co in its oxides, so it may miss one on Pt here, and a shallow level may in truth be deep.", "N₂ is taken as no richer than at 1000 K and 1 bar, and all else is at 0 K.", "Only the nearest neighbours are listed, so longer bonds may be left out.", "The remaining notes are on the crystal's structure and ground state.", "The ground state's band edges weren't searched for again with spin–orbit coupling, so its gap with that may be too wide. The ground state's two gaps alone don't show whether spin–orbit coupling has inverted the bands.", "r²SCAN puts Cu's and Ag's filled d levels too high, so such a compound's gap is typically 0.6 to 1.1 eV too narrow, and can close.", "With spin–orbit coupling a gap in r²SCAN is usually too narrow, unless the bands are inverted, so it needn't be nearer the real one than the gap without."], "values": {"host_band_gap_eV": 1.28, "stable_charges": [0, -1], "transition_levels": [{"charges": "0/-1", "above_valence_band_eV": 0.01, "below_conduction_band_eV": 1.26, "kind": "shallow acceptor"}], "formation_energy_with_fermi_level_at_valence_band_top_eV": {"+1": 3.62, "0": 3.61, "-1": 3.62}, "formation_energy_with_fermi_level_in_mid_gap_eV": 2.98, "growth_for_these_energies": {"favours_the_defect": "most", "chemical_potentials_from_elements_at_0_K_eV": {"N": -1.03, "S": -0.7}, "in_equilibrium_with": ["N₂ gas at 1000 K and 1 bar", "solid PtS from the Materials Project", "solid PtBi₂ from the Materials Project", "solid PtCu₃ from the Materials Project"]}}, "structure": {"cell": {"a": 4.951, "b": 7.755, "c": 12.642}, "sites": [["Bi", "4a", 0.0901, 0.1191, 0.1307], ["Cu", "4a", 0.0226, 0.119, 0.4389], ["Pt", "4a", 0.0049, 0.6324, 0.7496], ["S", "4a", 0.2342, 0.6357, 0.9127], ["S", "4a", 0.2392, 0.1266, 0.9109], ["S", "4a", 0.2379, 0.3809, 0.704]], "relaxed_in": "r²SCAN", "starting_structure": "a calculated one from the Materials Project"}, "ground_state": {"method": "r²SCAN", "program": "our DFT code", "energy_above_hull_meV_per_atom": 0, "magnetic_order": "none"}, "notes_on_the_results": {"notes": ["Aligned by the mean electrostatic potential, HSE06's valence-band top lies 0.56 eV below r²SCAN's, and its conduction-band bottom 0.04 eV above r²SCAN's, whose gap is 0.67 eV with the supercell's settings. These values leave out spin–orbit coupling, which narrows the ground state's gap by 0.21 eV. Unless it is said below, a deep level stays put while those edges move, so its depth changes by that edge's shift.", "The level (0/−1) is shallow: no deeper state of its hole was found by a search that began in PBEsol, and a hydrogen-like model with a calculated band mass of 0.7 free-electron masses binds it by roughly 0.012 eV. No positive state was found to be stable in the gap (though +1 misses by only 0.01 eV).", "At a charge of −1, it has 1 Cu at 2.01 Å, 1 Pt at 2.16 Å and 2 Bi at 2.25 to 2.36 Å, where S had 1 Cu at 2.27 Å, 1 Pt at 2.36 Å and 2 Bi at 2.68 to 2.88 Å.", "At a charge of +1 it or the atoms near it can rearrange, but the best such structure that was found misses being stable by 0.01 eV where it comes nearest: it has 1 S at 1.66 Å, 1 Pt at 2.15 Å and 1 Bi at 2.22 Å, where S had 1 Cu at 2.27 Å, 1 Pt at 2.36 Å and 2 Bi at 2.68 to 2.88 Å (of which 1 Bi is now 4.39 Å away and 1 Cu is now 4.05 Å away), and lies 1.7 Å off the site, and one Cu atom has moved 0.7 Å away from the defect's site."]}, "run_times": {"this_property": ["Our DFT code, r²SCAN single point (24 atoms, 24 k-points): 28 s on 4 vCPUs (AMD EPYC).", "Our DFT code, HSE06 single point with band energies (24 atoms, 54 k-points, bands at 7 k-points): 7.6 min on 32 vCPUs (AMD EPYC).", "Our DFT code, r²SCAN single point with band energies (24 atoms, 48 k-points, bands at 4 k-points): 53 s on 4 vCPUs (AMD EPYC).", "Our DFT code, r²SCAN DFPT Γ-point phonons, permittivity and Born charges with their ground state (24 atoms, 96 k-points, 288-point k-mesh for the density and further k-points of its own for the field's response): 14 min on 16 vCPUs (AMD EPYC).", "pydefect, finite-size charge corrections, 11 runs: 2 to 3 s each on 4 vCPUs (AMD EPYC), summing to 27 s.", "Its runs, timed or not, include those on the perfect crystal, and any on an element, but not those behind its hull of competing phases."]}}